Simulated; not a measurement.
{"formula": "ZrPdZnAl", "space_group": "F-43m", "property": "relaxed structure and formation energy", "method": {"name": "r²SCAN", "program": "dft", "known_error": "On alloys and other crystals with few anions or none in our tests, it missed measured formation enthalpies by 0.05 eV per atom and volumes by 1.5% on average. Its competing phases and elements may have used any of our builds. Put on one zero, their energies agreed within 0.13 meV per atom in nine of ten, but about one magnetic run in fifty ended in another state."}, "notes": ["A learned potential took the relaxation's first steps, and DFT finished it. No distortion of lower symmetry was looked for, except any that an order of spins or orbitals brings, so the crystal may be unstable against one.", "The hull is built from a list of measured and predicted phases of these elements, in the same method. Most of those were relaxed by a learned potential and then loosely by DFT, which in a few left the potential's cell as it was.", "In our tests the cohesive energies of 22 transition metals missed by 0.4 eV per atom on average, and a compound carries its elements' errors in proportion.", "The states at the Fermi level are averaged over about 0.1 eV.", "Our list of phases has no other structure of this formula, so none was compared."], "structure": {"cell": {"a": 6.401}, "sites": [["Zr", "4a", 0, 0, 0], ["Pd", "4c", 0.25, 0.25, 0.25], ["Zn", "4d", 0.75, 0.75, 0.75], ["Al", "4b", 0.5, 0.5, 0.5]], "relaxed_in": "r²SCAN", "before_relaxation": {"source": "a calculated one from the Alexandria database", "space_group": "F-43m", "cell": {"a": 6.448}, "sites": [["Zr", "4a", 0, 0, 0], ["Pd", "4c", 0.25, 0.25, 0.25], ["Zn", "4d", 0.75, 0.75, 0.75], ["Al", "4b", 0.5, 0.5, 0.5]]}}, "values": {"formation_energy_eV_per_atom": -0.6, "energy_above_hull_meV_per_atom": 73, "cohesive_energy_eV_per_atom": 4.31, "band_gap_eV": 0.0, "states_at_fermi_level_per_eV_per_atom": 0.32, "unenhanced_sommerfeld_coefficient_mJ_per_K2_per_mol_of_atoms": 0.76, "density_g_per_cm3": 7.34, "volume_Å3_per_atom": 16.39, "magnetic_order": "none", "dimensions_of_bonding": 3, "is_polar": false, "nearest_neighbours_Å": {"Pd–Al": 2.77, "Zr–Zn": 2.77}, "neighbours": {"Zr": "4 Zn at 2.77 Å, 4 Pd at 2.77 Å and 6 Al at 3.20 Å", "Pd": "4 Al at 2.77 Å, 4 Zr at 2.77 Å and 6 Zn at 3.20 Å", "Zn": "4 Zr at 2.77 Å, 4 Al at 2.77 Å and 6 Pd at 3.20 Å", "Al": "4 Pd at 2.77 Å, 4 Zn at 2.77 Å and 6 Zr at 3.20 Å"}, "lowest_mixture_of_other_formulas": [{"formula": "ZrZn2", "space_group": "Fd-3m", "share_of_atoms": 0.375, "formation_energy_eV_per_atom": -0.374, "structure_is_from": "the Materials Project"}, {"formula": "ZrPdAl", "space_group": "P-62c", "share_of_atoms": 0.375, "formation_energy_eV_per_atom": -0.801, "structure_is_by_analogy": true}, {"formula": "PdAl", "space_group": "P2_13", "share_of_atoms": 0.25, "formation_energy_eV_per_atom": -0.926, "structure_is_from": "the Materials Project"}], "energy_above_that_mixture_meV_per_atom": 73}, "notes_on_the_results": {"notes": ["The formation energy is relative to ω-Zr (lower in r²SCAN than its usual form), fcc Pd (ferromagnetic in r²SCAN, unlike the real metal; the moments lower that metal by about 10 meV per Pd atom), hcp Zn and fcc Al.", "No lower state came from starting with parallel spins."]}, "run_times": {"relaxation_and_ground_state": ["The learned potential PET-MAD, first guess at the structure, which DFT may not use (4 atoms): 15 s on 4 vCPUs (AMD EPYC).", "r²SCAN single point, 4 runs (4 atoms): from 6 s (8×8×8 k-mesh, light settings) to 7 s (8×8×8 k-mesh, spin-polarised, light settings) on 4 vCPUs (AMD EPYC), summing to 27 s.", "r²SCAN relaxation, 2 runs (4 atoms): 9 s (8×8×8 k-mesh, 5 steps) and 17 s (15×15×15 k-mesh, 3 steps) on 4 vCPUs (AMD EPYC).", "r²SCAN single point with band energies (4 atoms, 9×9×9 k-mesh, bands at 132 k-points): 11 s on 4 vCPUs (AMD EPYC).", "Together these used 5.3 vCPU-minutes."]}}